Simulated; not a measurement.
{"formula": "YMnInS3", "space_group": "Cmcm", "property": "Bader charges", "method": {"name": "r²SCAN, with Bader's analysis of the density", "program": "our DFT code", "known_error": "In our tests on over 100 crystals, our DFT code's and VASP's mean charges of an element differed by 0.01 e in the median, and by about 0.3 e at most, in perchlorates, where our DFT code's match a calculation with all the electrons."}, "notes": ["A Bader charge is not an oxidation state: in a salt it's usually smaller, and in an alloy it also counts how the atoms share the space.", "Our own script averages the atoms' charges, and gives any maximum of the density on a bond between two like atoms of a non-metal or metalloid to those atoms.", "The remaining notes are on the crystal's structure and ground state.", "r²SCAN can choose the wrong magnetic order, or give one to a crystal that really has none."], "caution": "The crystal's structure or ground state is in some doubt; see the notes after the results.", "structure": {"cell": {"a": 3.989, "b": 13.892, "c": 10.71}, "sites": [["Y", "4a", 0, 0, 0], ["Mn", "4c", 0, 0.4548, 0.25], ["In", "4c", 0, 0.7417, 0.25], ["S", "4c", 0, 0.0553, 0.25], ["S", "8f", 0, 0.3723, 0.0588]], "relaxed_in": "r²SCAN", "starting_structure": "a calculated one from the Open Quantum Materials Database"}, "values": {"mean_charges_e": {"Y": 2.01, "Mn": 1.11, "In": 0.72, "S": -1.28}, "mean_basin_volumes_Å3": {"Y": 14.4, "Mn": 12.7, "In": 29.4, "S": 30.6}}, "ground_state": {"method": "r²SCAN", "program": "our DFT code", "energy_above_hull_meV_per_atom": 96, "magnetic_order": "antiferromagnetic"}, "notes_on_the_results": {"notes": ["The remaining notes are on the crystal's structure and ground state.", "Without a U, the gap in r²SCAN of a compound with moments on an open d shell can be several times too narrow."]}, "run_times": {"this_property": ["Our DFT code, r²SCAN single point with Bader charges (24 atoms, 72 k-points, spin-polarised): 33 s on 16 vCPUs (AMD EPYC)."]}}